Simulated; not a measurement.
{"formula": "V5Se4S4", "space_group": "C2/m", "property": "refractive index and optical absorption", "method": {"name": "r²SCAN by independent particles, moved to HSE06's gap, without excitons, local fields, phonons or spin–orbit coupling", "program": "dft", "known_error": "We have no test on magnets, and in our tests on 54 other crystals with direct gaps over 1.2 eV, it missed the refractive index measured below the gap by 3% on average."}, "notes": ["HSE06 can open a false gap in a magnetic chalcogenide, pnictide or intermetallic compound of V, Cr, Fe, Co or Ni that is really a metal, or make a real gap far too wide: in one of our tests three times the measured one.", "The onsets share the error of HSE06's gap. In our tests on 44 magnetic insulators of 3d metals, HSE06 missed the measured gap, mostly an edge of absorption, by 0.7 eV on average, and was usually too wide.", "Coordinates of k are in the reciprocal axes of the conventional cell.", "The remaining notes are on the crystal's structure and ground state.", "r²SCAN can choose the wrong magnetic order, or give one to a crystal that really has none."], "caution": "Some of these results are doubtful; see the notes after them.", "values": {"refractive_index_at_long_wavelengths": 3.96, "electronic_permittivity": 15.7, "refractive_index_at_589_nm": 3.19, "refractive_index_at_589_nm_by_polarisation": {"at 27° from c": 2.49, "at 16° from a": 3.25, "along b": 3.83}, "birefringence_at_long_wavelengths": 0.728, "birefringence_at_589_nm": 1.336, "abbe_number": null, "onset_of_direct_absorption_at_1_per_μm_eV": 0.88, "onset_above_band_gap_eV": 0.24, "onset_of_direct_absorption_at_10_per_μm_eV": 1.05, "direct_absorption_at_589_nm_per_μm": 32, "efficiency_of_an_ideal_solar_cell_0.5_μm_thick_by_direct_absorption_percent": 17.7}, "structure": {"cell": {"a": 11.494, "b": 7.071, "c": 8.253, "beta": 133.52}, "sites": [["V", "2a", 0, 0, 0], ["V", "4h", 0, 0.2145, 0.5], ["V", "4i", 0.2441, 0, 0.9592], ["Se", "4i", 0.2235, 0, 0.6484], ["Se", "4i", 0.3058, 0, 0.3269], ["S", "8j", 0.0528, 0.2401, 0.8405]], "relaxed_in": "r²SCAN", "starting_structure": "a calculated one, made by putting other elements into a structure from the Materials Project or the Crystallography Open Database and relaxing it with the learned potential PET-OMat"}, "ground_state": {"method": "r²SCAN", "program": "dft", "energy_above_hull_meV_per_atom": 8, "magnetic_order": "ferromagnetic"}, "notes_on_the_results": {"notes": ["Every transition is moved up by 0.65 eV, which makes the least direct gap 0.88 eV, as in HSE06. The band gap in HSE06 is 0.64 eV, and without phonons nothing is absorbed between the two.", "The transition across r²SCAN's least direct gap, at a point near k = (1, 0.2, −0.5), is weak: its Kane energy 2|p|²/m is 0.17 eV, as a mean over polarisations. The first transition at that point whose mean Kane energy is 1 eV or more lies 2.43 eV higher.", "Some polarisation reaches 1 per μm at 0.88 eV, and at 0.97 eV all of them do, a spread of 0.09 eV. The first polarisation lies at 29° from c and the last at 16° from a, 89° apart.", "Up to 8 eV, the mean ε₂, smoothed by 0.1 eV, has peaks of 12 at 1.6 eV and 12 at 4.0 eV.", "Light of 589 nm lies above the direct gap, so the index there is the real part of a complex one, which we haven't tested and which can change fast with the wavelength. The mean index doesn't rise from 656 nm to 486, where it is 3.53 and 3.33, so it has no Abbe number.", "Sunlight (AM1.5G) offers 61.1 mA/cm² above the band gap of 0.64 eV, of which a film 500 nm thick on a mirror, with no reflection at its front, absorbs 52.1 by direct transitions. With only the radiative loss of a perfect absorber with that gap, a film's efficiency would be 17.7%. That is as uncertain as the absorption near the edge.", "The shift exceeds the gap that it corrects, so the strength of the absorption near the edge is uncertain. Where that absorption is strong, the index is uncertain too, even at long wavelengths. In a magnet one shift for all transitions is crude, and those within an ion's own shell, which colour many such crystals, are missing.", "The remaining notes are on the crystal's structure and ground state.", "Calculated moments can open a gap as narrow as this crystal's in one that is really a metal, as r²SCAN's do in TaSe₂, though a real gap may also be wider."]}, "run_times": {"this_property": ["HSE06 single point with band energies, 3 runs (13 atoms, 3×3×3 k-mesh, spin-polarised): from 60 s to 68 s (both of those: bands at 11 k-points) on 16 vCPUs (AMD EPYC), summing to 3.2 min.", "PBEsol+U single point, 7 runs (13 atoms, 16 k-points, spin-polarised): 20 s to 4.4 min each on 4 vCPUs, summing to 10 min.", "PBEsol+U search for the lowest filling of the orbitals (13 atoms, 16 k-points, spin-polarised, light settings): 3.7 min on 4 vCPUs (AMD EPYC).", "PBEsol+U single point (13 atoms, 16 k-points, spin-polarised): 10 s on 4 vCPUs (Intel Xeon).", "r²SCAN single point with independent-particle optics (13 atoms, 180 k-points, 154 bands, k·p interpolation between the k-points, spin-polarised): 57 s on 16 vCPUs (AMD EPYC).", "r²SCAN single point with independent-particle optics (13 atoms, 180 k-points, 1 k-point for the optics, 42 empty bands, spin-polarised): 38 s on 16 vCPUs (AMD EPYC).", "Together these used 2.2 vCPU-hours."]}}